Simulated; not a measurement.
{"formula": "InVF4", "space_group": "C2/c", "property": "phonon spectrum", "method": {"name": "harmonic phonons by finite displacements in r²SCAN+U", "program": "The DFT code for the forces and phonopy 4.13 for the interpolation, with our own scripts for the force constants and sums", "known_error": "In our tests of r²SCAN on magnetic insulators, mostly with a U, the highest optical frequency at Γ, without any longitudinal shift, was typically 1% from the measured one and at worst 35% (17 crystals), and the entropy, which lacks the spins' part, up to 22% too low (4)."}, "notes": ["The force constants are from frozen waves at 12 distinct wavevectors, on a superlattice that is at least 10 Å across.", "The LO–TO splitting is from Born charges and ε∞ found by perturbation theory with PBEsol+U, on the crystal as relaxed in PBEsol+U, with a U of 2.4 eV on V, so the longitudinal modes and the highest frequency are less sure than the rest.", "The optical frequencies at Γ are without the shift of the longitudinal modes.", "The sums over the modes are given whether or not the crystal survives to each temperature, and leave out anharmonicity, thermal expansion and the spins' part.", "An instability between the calculated wavevectors could be missed, as could a weak one to a uniform strain.", "The Debye temperature is that of a Debye spectrum with the same mean frequency, and can lie far from the usual one, which rests on the sound waves.", "The dispersion's lines are in the reciprocal axes of the conventional cell, and run from Γ up to the wave that doubles the primitive cell. A point with * is interpolated, which is least sure for the lowest branches, and can make a real mode imaginary. At ζ = 0 the longitudinal modes have their shift for that direction.", "Wavevectors q are in the reciprocal axes of the conventional cell.", "The remaining notes are on the crystal's structure and ground state.", "In our tests on five chlorides and bromides, the gap in r²SCAN with a U was up to 1.5 eV too narrow. We have tested no fluoride, whose gap may be several eV too narrow.", "r²SCAN+U can choose the wrong magnetic order, or give one to a crystal that really has none."], "structure": {"cell": {"a": 13.287, "b": 5.118, "c": 5.466, "beta": 107.52}, "sites": [["In", "4e", 0, 0.2329, 0.25], ["V", "4c", 0.25, 0.25, 0], ["F", "8f", 0.1106, 0.3847, 0.9284], ["F", "8f", 0.2089, 0.0555, 0.6817]], "relaxed_in": "r²SCAN+U (U = 1 eV on V)", "starting_structure": "a calculated one from the Alexandria database"}, "values": {"has_imaginary_modes": false, "highest_frequency_cm-1": 619, "optical_frequencies_at_gamma_cm-1": [28, 42, 72, 73, 80, 88, 100, 138, 142, 157, 161, 163, 181, 185, 186, 200, 235, 238, 256, 258, 272, 276, 287, 402, 406, 413, 470, 484, 486, 489, 493, 504, 587], "highest_longitudinal_frequency_at_gamma_cm-1": 610, "frequencies_at_zone_boundary_cm-1": {"q = (1, 0, 0)": [21, 39, 40, 52, 61, 68, 74, 78, 109, 117, 127, 144, 148, 155, 166, 167, 168, 191, 196, 239, 250, 253, 256, 278, 279, 291, 405, 407, 427, 471, 473, 484, 487, 507, 587, 619], "q = (1/2, 1/2, 1/2)": [26, 26, 49, 59, 75, 93, 99, 105, 119, 121, 125, 130, 151, 161, 163, 173, 186, 195, 200, 204, 218, 226, 276, 276, 279, 292, 420, 425, 427, 435, 486, 488, 488, 506, 565, 567], "q = (1/2, 1/2, 0)": [42, 51, 53, 57, 72, 81, 84, 89, 112, 116, 136, 139, 155, 159, 164, 175, 177, 205, 212, 212, 261, 262, 263, 276, 317, 320, 350, 367, 426, 430, 488, 493, 495, 495, 588, 595], "q = (1, 0, 1/2)": [44, 44, 58, 58, 72, 72, 87, 87, 118, 118, 137, 137, 147, 147, 180, 180, 190, 190, 210, 210, 255, 255, 265, 265, 324, 324, 346, 346, 429, 429, 493, 493, 500, 500, 596, 596], "q = (0, 0, 1/2)": [44, 44, 54, 54, 76, 76, 98, 98, 118, 118, 132, 132, 150, 150, 168, 168, 204, 204, 216, 216, 252, 252, 262, 262, 331, 331, 343, 343, 429, 429, 492, 492, 496, 496, 598, 598]}, "dispersion_cm-1": {"(ζ, 0, 0)": {"ζ = 0": [0, 0, 0, 29, 42, 72, 73, 80, 100, 138, 139, 142, 160, 161, 163, 181, 185, 187, 200, 235, 238, 256, 258, 272, 276, 287, 406, 408, 413, 470, 484, 487, 493, 504, 587, 612], "ζ = 1/2*": [17, 30, 33, 43, 51, 66, 72, 79, 100, 132, 136, 142, 152, 158, 170, 173, 178, 190, 196, 234, 244, 256, 257, 274, 278, 289, 405, 408, 419, 472, 483, 486, 487, 508, 587, 613], "ζ = 1": [21, 39, 40, 52, 61, 68, 74, 78, 109, 117, 127, 144, 148, 155, 166, 167, 168, 191, 196, 239, 250, 253, 256, 278, 279, 291, 405, 407, 427, 471, 473, 484, 487, 507, 587, 619]}, "(0, ζ, 0)": {"ζ = 0": [0, 0, 0, 28, 42, 73, 80, 88, 98, 100, 138, 142, 157, 163, 163, 181, 186, 186, 207, 235, 255, 256, 272, 276, 278, 287, 401, 411, 413, 470, 486, 488, 489, 504, 570, 587], "ζ = 1/2*": [42, 49, 55, 61, 65, 78, 85, 94, 110, 118, 131, 145, 152, 161, 161, 174, 180, 206, 207, 215, 260, 260, 265, 276, 316, 322, 348, 369, 425, 431, 483, 494, 495, 497, 586, 598], "ζ = 1": [21, 39, 40, 52, 61, 68, 74, 78, 109, 117, 127, 144, 148, 155, 166, 167, 168, 191, 196, 239, 250, 253, 256, 278, 279, 291, 405, 407, 427, 471, 473, 484, 487, 507, 587, 619]}, "(0, 0, ζ)": {"ζ = 0": [0, 0, 0, 42, 60, 72, 73, 80, 92, 100, 138, 142, 161, 163, 165, 181, 185, 193, 200, 235, 238, 258, 265, 272, 286, 287, 402, 406, 413, 470, 484, 489, 493, 504, 563, 587], "ζ = 1/4*": [34, 41, 43, 44, 72, 81, 84, 88, 94, 113, 128, 147, 151, 156, 161, 184, 184, 203, 203, 232, 246, 251, 260, 270, 299, 302, 381, 382, 417, 451, 488, 491, 493, 504, 579, 595], "ζ = 1/2": [44, 44, 54, 54, 76, 76, 98, 98, 118, 118, 132, 132, 150, 150, 168, 168, 204, 204, 216, 216, 252, 252, 262, 262, 331, 331, 343, 343, 429, 429, 492, 492, 496, 496, 598, 598]}}, "density_of_states": {"bin_width_cm-1": 40, "percent_of_modes": [4, 12, 11, 11, 12, 7, 10, 5, 2, 2, 7, 1, 10, 1, 5, 0]}, "mean_frequency_cm-1": 246, "mean_frequency_by_element_cm-1": {"In": 64, "V": 317, "F": 274}, "debye_temperature_of_the_mean_frequency_K": 473, "widest_gap_cm-1": 12, "branch_groups": [{"branches": 26, "range_cm-1": [0, 331], "kinetic_energy_percent": {"F": 65, "In": 23, "V": 12}}, {"branches": 10, "range_cm-1": [343, 619], "kinetic_energy_percent": {"F": 70, "V": 30}}], "zero_point_energy_meV_per_atom": 45.8, "vibrational_free_energy_meV_per_atom": {"50 K": 45, "100 K": 41, "200 K": 25, "298 K": -1, "600 K": -120, "1000 K": -335}, "vibrational_entropy_J_per_K_mol_atoms": {"50 K": 4.0, "100 K": 10.3, "200 K": 21.1, "298 K": 29.2, "600 K": 45.2, "1000 K": 57.7}, "isochoric_heat_capacity_J_per_K_mol_atoms": {"50 K": 6.3, "100 K": 12.3, "200 K": 18.7, "298 K": 21.5, "600 K": 24.0, "1000 K": 24.6}, "isochoric_specific_heat_at_298_K_J_per_g_K": 0.534, "mean_on_site_force_constant_N_per_m": {"In": 37, "V": 376, "F": 110}, "rms_displacement_along_one_axis_at_298_K_Å": {"In": 0.166, "V": 0.085, "F": 0.126}, "rms_displacement_along_one_axis_at_0_K_Å": {"In": 0.053, "V": 0.04, "F": 0.068}, "rms_displacement_by_axis_at_298_K_Å": {"In": {"a": 0.16, "b": 0.138, "c": 0.199}, "V": {"a": 0.093, "b": 0.08, "c": 0.08}, "F": {"a": 0.126, "b": 0.126, "c": 0.128}}}, "ground_state": {"method": "r²SCAN+U", "program": "dft", "energy_above_hull_meV_per_atom": 0, "magnetic_order": "antiferromagnetic"}, "notes_on_the_results": {"notes": ["The zone's boundary is listed only where a wave doubles the cell. The softest mode there has 99% of its kinetic energy on In, and moves the atoms mostly along c. In moves furthest.", "The forces are those of its calculated antiferromagnetic order at 0 K."]}, "run_times": {"this_property": ["r²SCAN+U single point, 175 runs (spin-polarised): from 23 s (12 atoms, 192 k-points) to 12 min (72 atoms, 32 k-points) on 16 vCPUs, summing to 11 h.", "PBEsol+U single point, 4 runs (12 atoms, spin-polarised): from 8 s (32 k-points, light settings) to 18 s (60 k-points) on 4 vCPUs (AMD EPYC), summing to 54 s.", "PBEsol+U search for the lowest filling of the orbitals, 2 runs (12 atoms, 15 k-points, spin-polarised, light settings): 7 to 29 s each on 4 vCPUs (AMD EPYC).", "PBEsol+U relaxation, 2 runs (12 atoms, spin-polarised): 19 s (243 k-points, 2 steps) and 27 s (60 k-points, 9 steps) on 16 vCPUs (AMD EPYC).", "PBEsol+U single point with band energies, 2 runs (12 atoms, 243 k-points, spin-polarised): 14 s (bands at 14 k-points) and 21 s (bands at 195 k-points) on 16 vCPUs (AMD EPYC).", "PBEsol+U DFPT permittivity and Born charges with their ground state (12 atoms, 120 k-points, further k-points of its own for the field's response, spin-polarised): 2.5 min on 16 vCPUs (AMD EPYC).", "phonopy, phonon spectrum and thermal properties from given force constants (12 atoms): 3 s on 4 vCPUs (AMD EPYC).", "phonopy, phonon density of states from given force constants (12 atoms): 2 s on 4 vCPUs (AMD EPYC).", "phonopy, phonon dispersion from given force constants (12 atoms): 1 s on 4 vCPUs (AMD EPYC).", "Together these used 181 vCPU-hours."]}}